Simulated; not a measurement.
{"title": "HBr splitting its H–Br bond, from starts over GaBr and P, on bare GaP(110) (after 1 HBr)", "sort": "a cation's further halogenation", "process": "chemical etching, by neutral molecules or atoms in a vacuum, with no ions, light or solvent", "equation": "*GaBr + HBr(g) → *GaBr–Br + H (on 1 P), where Br63 is shared with Ga50", "notation": "A star marks an atom that is bound to the rest of the solid, a dot a dangling bond, and (g) one molecule or atom in the gas. A cation is written with every halogen that touches it, shared ones included, and without its other anions, so that isn't its valence.", "surface": "bare GaP(110). The surface had already been through *Ga + *P + HBr(g) → *Ga–Br + *P–H. Each earlier step gave the lowest such product that a search found, whatever its barrier.", "molecules": ["HBr, hydrogen bromide"], "series": [{"series": "A molecule parts over two of the surface's atoms (the etchant: HBr; the proton's relay: none; the earlier steps: 1 × HBr on one cation; the atoms to which its halves are drawn: a cation and P)", "what_changes": "the surface and its site", "here": "bare GaP(110); Ga and P"}, {"series": "A molecule parts over two of the surface's atoms (the etchant: HBr; the proton's relay: none; the surface: bare GaP(110); the atoms to which its halves are drawn: Ga and P; the earlier steps' gas: HBr)", "what_changes": "the number of earlier steps on that atom", "here": "1"}, {"series": "A molecule parts over two of the surface's atoms (the etchant: HX; the proton's relay: none; the surface: bare GaP(110); the earlier steps: 1 × HX on one Ga; the atoms to which its halves are drawn: Ga and P)", "what_changes": "the halogen X", "here": "Br"}], "method": {"slab": "The slab was cut from the bulk crystal, with 5 atomic layers and a bare, relaxed back. The lowest 2 are held. For this record DFT relaxed all but the 24 held atoms of the slab's 62 (Ga₃₀P₃₀HBr), in a periodic cell of 11.53 by 10.87 Å at 90° (1.25 nm²) that is 25 Å high.", "dft": "Plane-wave PAW DFT, with a cutoff of 510 eV (around which the plane waves fade out), a 2×2 mesh of k-points shifted from Γ by 0.5 and 0.5 of a step, Gaussian smearing of 0.01 eV and a dipole correction. Each gas is one molecule in a box, at the same cutoff. Structures were converged on r²SCAN+rVV10's own forces, to 0.03 eV/Å unless a doubt says otherwise, by our optimiser, in which a learned potential only chooses the next point. Each energy is then a single point with a search for lower electronic states, magnetic ones included. The values in HSE06-D3(BJ), rev-vdW-DF2, RPBE and ωB97M-V are such single points on r²SCAN+rVV10's structures, and not those methods' own minima or saddles. RPBE has no dispersion term, so can put a state that dispersion binds, as it does a large adsorbed molecule, far too high. The values on a finer k-mesh are single points on the same structures.", "search": "Paths were searched with the potential PET-MAD (PET-MAD-S 1.6, learned from r²SCAN without spin), with D3(BJ) added. From 4 choices of reacting atoms it relaxed 101 poses with the bonds half made, tried to climb from 9 of them to saddles, and drove the bonds from 10 other starts, and found 9 paths, repeats included. The choices were of these sorts: over two bonded atoms; over two atoms that aren't bonded. 2 of the lowest paths were then tried in DFT. The record gives one that runs downhill from the gas if there is one, and otherwise the lowest, preferring those without side reactions. Each saddle has a negative curvature in DFT, and was followed down on both sides. A lower path, or another reaction altogether, may exist. Any barrier between the gas and the path's start wasn't searched for in DFT. Beside those counts, a second search from 27 new starts, with another learned potential, offered DFT one further path. The path that is given came from it. DFT also relaxed an adsorbed form that an earlier search had met on this surface, for this step or another. That gave the adsorbed complex.", "zero_point_terms": "They are harmonic, from the vibrations of 10 atoms at and around the reacting bonds, with all the others held.", "warnings": "The optimiser's points go through the program's interface for dynamics, which can warn of a trajectory's energy whenever the search jumps to an unrelated structure. A real change of electronic state at a given structure shows against its single point, and is then listed as a doubt."}, "known_errors": ["This sort of step hasn't been checked against measurements. Where 17 saddles from the same search were set against experiments, mostly for small molecules on silicon and metals, r²SCAN+rVV10's energy from the gas was off by 0.38 eV on average (70% of their mean size), and too low in 16.", "In a random 44 steps with a whole barrier, a harder search from another seed moved that by a mean 0.04 eV (3%), and lowered no highest saddle by over 0.05 eV, but in two it found only a barrier 0.3 or 0.5 eV (5 or 48%) higher. Of eight with a partial or stray path, it lowered one by 1.05 eV (75% of those barriers' mean). Of 11 with no barrier, it gave a saddle in one. ", "Energies are electronic ones, extrapolated to no smearing, with no zero-point, thermal or entropy terms and no spin–orbit coupling. They hold for this slab and coverage, and the slab's size wasn't varied for this case.", "A surface that earlier steps prepared may not be in its lowest form. "], "doubts": ["Some of these results are doubtful; see the notes after them."], "reacting_bonds": {"mechanism_searched": "The molecule's Br goes to Ga. Its H is drawn towards P, but may end elsewhere.", "site_and_mechanism": "over two bonded atoms", "bonds_to_form": ["Ga49–Br63"], "bonds_to_break": ["Br63–H64"], "pairs_that_the_search_drew_together": ["P59–H64"], "bonds_free_to_break_or_stay": ["Ga49–P59"]}, "outcome": "One saddle was found on the path. The path's end is barely a minimum, and would hardly last. In the adsorbed complex H64 is shared between the acid's own Br63 and the surface's Br61, at 1.72 and 1.71 Å, and Br63 is also bonded to Ga51. That counts as adsorption, by a strong hydrogen bond. On its path the gas has already split at other atoms by the path's start, at -1.79 eV in r²SCAN+rVV10, and the way on to the named cation is uphill.", "values": [{"quantity": "barrier, for a later part of the step", "definition": "The energy of the saddle less that of the path's start.", "eV": {"r²SCAN+rVV10": 1.01, "HSE06-D3(BJ)": 1.12, "rev-vdW-DF2": 0.87, "RPBE": 0.78, "ωB97M-V": 1.03, "r²SCAN+rVV10 on a finer k-mesh": 1.01}, "agreement": "The slab's 4 methods with dispersion span 0.25 eV, or 25% of r²SCAN+rVV10's value.", "zero_point_term_to_add_eV": {"r²SCAN+rVV10": 0.0}}, {"quantity": "saddle's energy from the gas, for a later part of the step", "definition": "The energy of the saddle less that of the reactants apart. It's negative where the saddle lies below the gas's level.", "eV": {"r²SCAN+rVV10": -0.78, "HSE06-D3(BJ)": -0.76, "rev-vdW-DF2": -0.72, "RPBE": -0.32, "ωB97M-V": -0.74, "r²SCAN+rVV10 on a finer k-mesh": -0.78}, "agreement": "The slab's 4 methods with dispersion agree on the sign, and span 0.06 eV, or 8% of r²SCAN+rVV10's value. RPBE, without dispersion, has the same sign as r²SCAN+rVV10.", "zero_point_term_to_add_eV": {"r²SCAN+rVV10": 0.08}}, {"quantity": "reverse barrier, for a part of the step", "definition": "The energy of the saddle less that of the path's end.", "eV": {"r²SCAN+rVV10": 0.02, "HSE06-D3(BJ)": -0.02, "rev-vdW-DF2": 0.02, "RPBE": 0.07, "ωB97M-V": 0.01, "r²SCAN+rVV10 on a finer k-mesh": 0.02}, "agreement": "The slab's 4 methods with dispersion lie on both sides of zero, and span 0.04 eV.", "zero_point_term_to_add_eV": {"r²SCAN+rVV10": 0.0}}, {"quantity": "adsorption energy", "definition": "The energy of the adsorbed complex less that of the reactants apart. It's negative where the gas binds, before it reacts. Only places near the reacting sites were searched.", "eV": {"r²SCAN+rVV10": -0.94, "HSE06-D3(BJ)": -0.98, "rev-vdW-DF2": -0.83, "RPBE": -0.3, "ωB97M-V": -0.73, "r²SCAN+rVV10 on a finer k-mesh": -0.94}, "agreement": "The slab's 4 methods with dispersion agree on the sign, and span 0.25 eV, or 27% of r²SCAN+rVV10's value. RPBE, without dispersion, has the same sign as r²SCAN+rVV10.", "zero_point_term_to_add_eV": {"r²SCAN+rVV10": 0.0}}, {"quantity": "reaction energy", "definition": "The energy of the path's end less that of the reactants apart. It's negative where the step releases energy. The product is the minimum in which this path ends, and may not be the lowest.", "eV": {"r²SCAN+rVV10": -0.8, "HSE06-D3(BJ)": -0.74, "rev-vdW-DF2": -0.74, "RPBE": -0.39, "ωB97M-V": -0.75, "r²SCAN+rVV10 on a finer k-mesh": -0.8}, "agreement": "The slab's 4 methods with dispersion agree on the sign, and span 0.06 eV, or 8% of r²SCAN+rVV10's value. RPBE, without dispersion, has the same sign as r²SCAN+rVV10.", "zero_point_term_to_add_eV": {"r²SCAN+rVV10": 0.09}}], "notes": ["A separate search over sites and conformers found no product of this equation alone that lies more than 0.05 eV below this path's.", "No rate is given, since the barrier or the vibrations that were calculated don't support one."], "states": {"about": "All of these are r²SCAN+rVV10's, unless a key names another method. An atom's number is its place in the cell, and a bonded neighbour is any atom within about 1.3 times the sum of the covalent radii, which at a saddle can be a mere contact. Energies count from the surface before the step, with any arriving gas far away. An imaginary wavenumber is from DFT's curvature along a direction that the optimiser's model gave, so its size is a lower limit. Stiff vibrations are the harmonic ones above 1300 cm⁻¹, of the atoms around the reacting bonds alone. A slab's gap and edges are those of the whole thin slab at its k-points, surface states and underside included, so they aren't the material's own. Those points omit Γ, so they can overstate even the slab's gap, and serve only to compare states. Where a molecule has no bound empty level, its LUMO is a state of its box. The dipole is the whole cell's, and is positive where its positive end is on top.", "in_order": [{"state": "the surface before the step", "is": "a minimum", "lengths_Å": {"Ga49–P59": 2.33}, "stiff_vibrations_per_cm": [2409], "bonded_neighbours_Å": {"Ga49": "Br61 2.33, P59 2.33, P43 2.37, P55 2.42", "P59": "Ga53 2.29, Ga49 2.33, Ga38 2.34"}, "bader_charges_e": {"Ga49": 1.04, "P59": -0.79}, "gap_eV": {"r²SCAN+rVV10": 1.82, "HSE06-D3(BJ)": 2.26}, "band_edges_from_the_vacuum_eV": {"r²SCAN+rVV10": {"highest_filled": -6.05, "lowest_empty": -4.23}, "HSE06-D3(BJ)": {"highest_filled": -6.3, "lowest_empty": -4.05}}, "dipole_e_Å": -0.16}, {"state": "the arriving gas", "is": "a molecule of HBr", "lengths_Å": {"Br63–H64": 1.42}, "stiff_vibrations_per_cm": [2637], "bonded_neighbours_Å": {"Br63": "H64 1.42", "H64": "Br63 1.42"}, "bader_charges_e": {"Br63": -0.13, "H64": 0.13}, "homo_lumo_gap_eV": {"r²SCAN+rVV10": 6.8, "HSE06-D3(BJ)": 7.31}}, {"state": "the adsorbed complex", "is": "a minimum off the path, the lowest that was found with the gas whole or only sharing its H, which may lie at another site", "energy_eV": -0.94, "lengths_Å": {"Br63–H64": 1.72, "Br63–Ga51": 2.5, "H64–Br61": 1.71}, "stiff_vibrations_per_cm": [2406], "bonded_neighbours_Å": {"Ga51": "P57 2.31, P45 2.34, P55 2.37, Br63 2.50", "Br61": "H64 1.71, Ga49 2.51", "Br63": "H64 1.72, Ga51 2.50", "H64": "Br61 1.71, Br63 1.72"}, "bader_charges_e": {"Ga51": 0.98, "Br61": -0.4, "Br63": -0.41, "H64": 0.29, "sum over the atoms from the gas": -0.12}, "gap_eV": {"r²SCAN+rVV10": 1.87, "HSE06-D3(BJ)": 2.3}, "dipole_e_Å": 0.06, "other_bonds_since_the_reactants": "Ga51–Br63 and Br61–H64 formed"}, {"state": "the path's start", "is": "a minimum", "energy_eV": -1.79, "lengths_Å": {"Ga49–Br63": 4.46, "Br63–H64": 2.91, "P59–H64": 1.41, "Ga49–P59": 2.37}, "stiff_vibrations_per_cm": [2423, 2423], "bonded_neighbours_Å": {"Ga49": "Br61 2.30, P43 2.35, P55 2.37, P59 2.37", "P59": "H64 1.41, Ga53 2.33, Ga49 2.37, Ga38 2.38", "Br63": "Ga50 2.38", "H64": "P59 1.41"}, "bader_charges_e": {"Ga49": 1.09, "P59": -0.1, "Br63": -0.59, "H64": -0.45, "sum over the atoms from the gas": -1.04}, "gap_eV": {"r²SCAN+rVV10": 1.75, "HSE06-D3(BJ)": 2.2}, "dipole_e_Å": -0.3, "other_bonds_since_the_reactants": "Ga50–Br63 formed"}, {"state": "the saddle", "is": "a saddle", "energy_eV": -0.78, "lengths_Å": {"Ga49–Br63": 2.77, "Br63–H64": 3.01, "P59–H64": 1.41, "Ga49–P59": 2.32}, "angles_deg": {"H64–Br63–Ga49": 61, "P59–Ga49–Br63": 87}, "imaginary_wavenumber_per_cm": 60, "stiff_vibrations_per_cm": [2412, 2413], "bonded_neighbours_Å": {"Ga49": "Br61 2.28, Br63 2.77, P59 2.32, P55 2.32", "P59": "H64 1.41, Ga49 2.32, Ga53 2.34, Ga38 2.39", "Br63": "Ga50 2.58, Ga49 2.77", "H64": "P59 1.41"}, "bader_charges_e": {"Ga49": 1.16, "P59": -0.08, "Br63": -0.57, "H64": -0.47, "sum over the atoms from the gas": -1.05}, "gap_eV": {"r²SCAN+rVV10": 1.81, "HSE06-D3(BJ)": 2.26}, "dipole_e_Å": -0.1, "other_bonds_since_the_reactants": "Ga50–Br63 formed, and P43–Ga49 parted"}, {"state": "the path's end", "is": "a minimum", "energy_eV": -0.8, "lengths_Å": {"Ga49–Br63": 2.53, "Br63–H64": 3.13, "P59–H64": 1.42, "Ga49–P59": 2.35}, "stiff_vibrations_per_cm": [2397, 2397], "bonded_neighbours_Å": {"Ga49": "Br61 2.28, Br63 2.53, P55 2.35, P59 2.35", "P59": "H64 1.42, Ga49 2.35, Ga53 2.35, Ga38 2.39", "Br63": "Ga49 2.53, Ga50 2.65", "H64": "P59 1.42"}, "bader_charges_e": {"Ga49": 1.19, "P59": -0.09, "Br63": -0.55, "H64": -0.48, "sum over the atoms from the gas": -1.03}, "gap_eV": {"r²SCAN+rVV10": 1.8, "HSE06-D3(BJ)": 2.25}, "dipole_e_Å": -0.08, "other_bonds_since_the_reactants": "Ga50–Br63 formed, and P43–Ga49 parted"}]}, "structures": {"about": "Positions in Å of the reacting groups and the atoms that hold them, with the vacuum along +z. The minima and saddles are r²SCAN+rVV10's. The slab is periodic in its plane, so two bonded atoms may be printed a cell apart.", "the path's start": "Ga38 1.96 2.78 11.92; P43 3.84 -1.38 12.01; Ga49 3.84 -0.06 13.94; Ga50 3.84 5.60 13.89; Ga53 -0.14 0.26 13.47; P55 5.78 1.31 13.79; P59 1.91 1.31 13.79; Br61 3.84 -1.06 16.01; Br63 3.84 4.04 15.70; H64 1.80 2.13 14.93", "the saddle": "Ga38 1.93 2.78 11.84; P43 3.84 -1.18 12.23; Ga49 3.84 1.07 14.77; Ga50 3.84 5.55 13.79; Ga53 -0.16 0.20 13.45; P55 5.93 1.48 13.84; P59 1.76 1.48 13.84; Br61 3.84 -0.18 16.67; Br63 3.84 3.71 15.60; H64 1.26 2.44 14.75", "the path's end": "Ga38 1.94 2.77 11.86; P43 3.84 -1.18 12.22; Ga49 3.84 1.39 15.00; Ga50 3.84 5.61 13.74; Ga53 -0.14 0.21 13.47; P55 5.91 1.50 13.88; P59 1.78 1.50 13.89; Br61 3.84 0.14 16.91; Br63 3.85 3.82 15.70; H64 1.19 2.49 14.71"}, "notes_on_the_results": {"doubts": ["At the path's start Br63–H64 parted already. No saddle was located for that, and one may lie higher."]}, "run_times": ["search for the lowest product with the learned potential PET-MAD and D3(BJ), 2 runs (62 to 64 atoms): 84 to 169 s each on 16 vCPUs (AMD EPYC, Intel Xeon).", "r²SCAN+rVV10 relaxation, with the learned potential PET-MAD choosing the steps, 11 runs (60 to 64 atoms): 40 to 179 s each on 16 vCPUs (AMD EPYC, Intel Xeon).", "r²SCAN+rVV10 single point, with a search for lower electronic states, 16 runs (60 to 64 atoms): 60 to 423 s each on 16 vCPUs (AMD EPYC, AMD EPYC 9755, Intel Xeon).", "r²SCAN+rVV10 relaxation of a molecule in the DFT code, with the learned potential PET-MAD choosing the steps (2 atoms): 11 s on 8 vCPUs (AMD EPYC).", "r²SCAN+rVV10 single point of a molecule in the DFT code, with a search for lower electronic states, 2 runs (2 atoms): 13 to 24 s each on 8 vCPUs (AMD EPYC, Intel Xeon).", "relaxations with the learned potential PET-MAD and D3(BJ) (62 atoms): 45 s on 8 vCPUs (Intel Xeon).", "search for the step's paths with the learned potential PET-MAD and D3(BJ) (64 atoms): 310 s on 16 vCPUs (Intel Xeon).", "starts for a second search with the learned potential PET-MAD and D3(BJ) (64 atoms): 193 s on 8 vCPUs (AMD EPYC).", "searches for saddles and their ends with a learned potential, and not DFT (64 atoms): 41 s on one shared H100.", "single points on a second search's paths with the learned potential PET-MAD and D3(BJ) (64 atoms): 27 s on 4 vCPUs (AMD EPYC).", "r²SCAN+rVV10 search for saddles and their ends in the DFT code, with the learned potential PET-MAD choosing the steps, 3 runs (64 atoms): 496 to 823 s each on 16 vCPUs (Intel Xeon).", "rev-vdW-DF2 single point of a molecule in the DFT code, with a search for lower electronic states (2 atoms): 11 s on 8 vCPUs (AMD EPYC).", "RPBE single point of a molecule in the DFT code, with a search for lower electronic states (2 atoms): 6 s on 8 vCPUs (AMD EPYC).", "HSE06-D3(BJ) single point of a molecule in the DFT code, with a search for lower electronic states (2 atoms): 15 s on 8 vCPUs (AMD EPYC).", "ωB97M-V single point of a molecule in the DFT code, with a search for lower electronic states (2 atoms): 37 s on 8 vCPUs (AMD EPYC).", "rev-vdW-DF2 single point, with a search for lower electronic states, 2 runs (62 to 64 atoms): 58 to 138 s each on 16 vCPUs (AMD EPYC, AMD EPYC 9755).", "RPBE single point, with a search for lower electronic states, 2 runs (62 to 64 atoms): 45 to 102 s each on 16 vCPUs (AMD EPYC, AMD EPYC 9755).", "HSE06-D3(BJ) single point, with a search for lower electronic states (62 atoms): 827 s on 16 vCPUs (Intel Xeon).", "ωB97M-V single point, with a search for lower electronic states (62 atoms): 1,441 s on 16 vCPUs (AMD EPYC).", "rev-vdW-DF2 single points on 3 structures in the DFT code, with a search for lower electronic states (64 atoms): 282 s on 16 vCPUs (Intel Xeon).", "RPBE single points on 3 structures in the DFT code, with a search for lower electronic states (64 atoms): 228 s on 16 vCPUs (Intel Xeon).", "HSE06-D3(BJ) single points on 3 structures in the DFT code, with a search for lower electronic states (64 atoms): 3,027 s on 16 vCPUs (Intel Xeon).", "ωB97M-V single points on 3 structures in the DFT code, with a search for lower electronic states (64 atoms): 120 s on one H100.", "r²SCAN+rVV10 single points on 3 structures in the DFT code, with a search for lower electronic states (64 atoms): 3,254 s on 16 vCPUs (Intel Xeon).", "r²SCAN+rVV10 force constants by finite differences in the DFT code, 5 runs (62 to 64 atoms): 489 to 1,239 s each on 16 vCPUs (AMD EPYC, AMD EPYC 9755, Intel Xeon 6975P-C).", "r²SCAN+rVV10 force constants by finite differences in the DFT code (2 atoms): 19 s on 8 vCPUs (AMD EPYC).", "HSE06-D3(BJ) single point, with a search for lower electronic states (64 atoms): 26 s on one H100.", "ωB97M-V single point, with a search for lower electronic states (64 atoms): 45 s on one H100."]}